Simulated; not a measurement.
{"property": "capture of carriers at a defect's level", "host": "monoclinic HfO₂", "formula": "HfO2", "space_group": "P2_1/c", "defect": "Ca on a site of Hf next to W on a site of Hf", "symbol": "Ca_Hf–W_Hf", "level": "(-1/-2)", "series": ["Capture at the levels of Ca_Hf–W_Hf in monoclinic HfO₂", "Capture at the (-1/-2) level of Ca_Hf in monoclinic HfO₂, alone and with a neighbouring defect", "Capture at the (-1/-2) level of W_Hf in monoclinic HfO₂, alone and with a neighbouring defect"], "method": "Every value is calculated by DFT, and not measured, in our plane-wave PAW DFT code. Each is under its method's name: the screened hybrid HSE06; DD-r²SCAN, which is r²SCAN with a share of 1/ε∞ = 0.22 of unscreened exact exchange; the middle-range hybrid HISS; or plain r²SCAN, whose gap is too narrow. The cell has 144 sites, on r²SCAN's lattice, with one mean-value k-point and smooth cutoffs centred on 510 eV (HSE06 and HISS) and 540 eV (DD-r²SCAN and r²SCAN). Each charge's start came from a search of many sites, shapes and spins in r²SCAN and HSE06, on an earlier build. HSE06 relaxed those starts. To find two states that a downhill path joins, one charge's structure is then given the other charge and relaxed. Each method relaxed both states at those spins, and followed each along the line through the minima, with closed shells kept unpolarised. Lower electronic states were searched for at both minima's structures, and not at the other points. The points take a looser SCF tolerance than the default, which moved a test's energy by under 0.2 meV. Where the carrier leaves its orbital on the defect, the difference of the two curves is extended as a straight line. Levels have Kumagai and Oba's correction (Phys. Rev. B 89, 195205), and count from that method's own band edges. The ions beyond the cell are added, as a second vibration that a point charge displaces, to the relaxation energies, Huang–Rhys factors, light, barriers and cross-sections. Cross-sections follow Alkauskas, Yan and Van de Walle (Phys. Rev. B 90, 075202), on each method's anharmonic curves. All take HSE06's electron–phonon coupling with the bands within 26 meV of the edge, uncorrected for the cell's charge, and a point charge's Sommerfeld factor at HSE06's harmonic mean mass. That analysis is by our own code. There is no spin–orbit coupling, dispersion term, vibrational entropy or narrowing of the gap by vibrations.", "lab_check": {"result": "This kind missed most of the marks that were set before it was compared with measurements. Only its levels passed. The figures are HSE06's, mostly for Si, Ge and GaN, and no gate oxide or silicon nitride was checked.", "levels": "Passed in HSE06 and DD-r²SCAN, and missed in the other two. 55 of 57 were found, and missed by 0.13 eV on average (10% of the gap), and by up to 0.67. DD-r²SCAN's missed by 0.13, HISS's by 0.18 and r²SCAN's by 0.28. Differences within a host missed by 0.14 eV, which is 90% of their mean size, though those over 0.2 eV had the right sign in 93% of pairs. The only three in oxides (Ga₂O₃ and ZnO) were all about 0.4 eV too shallow (34 to 71% of their depth). HSE06's gaps of GaN and AlN are 8% too narrow, and the other hybrids' 5 to 16% too wide. Oxides' gaps may be further off.", "relaxation_energies": "Missed. 20 were too large by 0.17 eV on average (53% of the measured mean), as an offset and not a factor, and the other hybrids' were larger still. In GaN about 0.07 eV of that comes from how the measured ones are defined. Changes within a host were good to 28%, and those over 0.1 eV had the right sign in 96% of pairs. Ten phonon energies were 37% too low, largely as they leave out the ions beyond the cell.", "light": "Missed. All 16 energies were too low, by 0.45 eV on average (17%; DD-r²SCAN's missed by 12% and HISS's by 11%) and by up to 1.3 in ZnO, though changes over 0.2 eV within a host all had the right sign. Ten widths in GaN were within 11% on average, but their order was unreliable.", "cross_sections": "Missed badly. 30 of 44 got a value. The 16 that release under three times their relaxation energy were off by a median factor of 10, and by up to 10⁵. The other 14 were off by a median factor of about 6,000, and by up to 10¹⁰ or more, nearly all too low, as were all 7 at attractive centres.", "barriers": "Missed. The cross-sections' own had a value for only 11, which missed by 0.02 eV on average, or as much as their size. Of the 16 classical barriers on the curves, 8 were under 0.1 eV, and the rest were 0.12 to 2.3 eV. So a high barrier or a small cross-section here doesn't show that the real capture is slow."}, "known_error": "A random sample, of 69 levels of 25 defects, was repeated in HSE06 in a cell about twice as large, at one k-point. In gaps over 2 eV the levels moved by 0.3% of the gap on average, the relaxation energies by 1.5% of their mean and the barriers by 5% of theirs. In narrower gaps those were 1.3%, 7% and 27%, the last mostly in a few cases. Cross-sections typically moved under twofold, but at worst by over 10⁵ (in Ge). By the later, fuller set of those repeats, about one in nine distances between the minima, and one in seven Huang–Rhys factors, moved by 10% or more. Searching 26 crossings in all coordinates changed their barriers by about 20% of their mean, and lowered 5 by over 0.1 eV. In a small cell, VASP's HSE06 repeated 172 sums of the two relaxation energies to 0.3% of their mean in the wider gaps, and to 0.5% in the narrower. In one more it ended in another electronic state, and was 55% higher. A barrier that rests on an extended curve is rough. Searching 61 defects again, with three times the random moves, found a lower state at 7 of their 183 stable charges (4%).", "definitions": "Q is the mass-weighted distance along the straight line from the higher charge's minimum (x = 0) to the lower's (x = 1). A charge's relaxation energy is its energy at the other's structure above its own minimum. Its phonon energy is from the cell's curvature along Q about that minimum, and its Huang–Rhys factor counts the phonons in its relaxation. A barrier on the curves is the least classical energy at which the two states meet, with the carrier at its band's edge. Tunnelling or a crossing off the line can make a real activation energy far lower, and a repulsive centre's field adds to it. Marcus's is (released − λ)²/4λ, for the mean relaxation energy λ, where the two are within twofold. A capture is inverted if it releases more than the final charge's relaxation energy. Light's energies are vertical ones, between the level and that band's edge. They're given where they lie in the gap and both charges keep the carrier on the defect, and don't show that it glows. A width is at half height, for a Gaussian. It takes one vibration along the line for all those in the cell, and so is narrower than they would give wherever soft and stiff ones both take part. A cross-section is for direct capture by many phonons alone, into one final structure, and is the coefficient over √(3kT/m), with the density-of-states mass. It leaves out capture through excited or hydrogen-like states, other vibrations, Auger capture and light, so a real one can be far larger. The carrier is taken to be in its band, though many oxides trap holes by themselves. A host's atom between the sites, with an empty site beside it, has sometimes just swung aside by about 1 Å, with its bonds whole. A small v is a vacancy.", "notes_with_values_in_HSE06_unless_they_name_another_method": ["In this host HSE06 traps a hole with no defect, about 0.11 eV from its band's edge. So a defect binds one only by as much as its level is deeper than that."], "band_gap_eV": {"HSE06": 5.72, "DD-r²SCAN": 6.58, "HISS": 6.58, "r²SCAN": 4.59}, "level_above_valence_band_eV": {"HSE06": 4.0, "DD-r²SCAN": 4.31, "HISS": 4.45, "r²SCAN": 3.3}, "distance_between_the_minima_u½Å": {"HSE06": 1.75, "DD-r²SCAN": 1.82, "HISS": 1.74, "r²SCAN": 1.67}, "longest_move_of_an_atom_Å": {"HSE06": 0.1, "DD-r²SCAN": 0.12, "HISS": 0.11, "r²SCAN": 0.12}, "part_of_each_relaxation_energy_from_ions_beyond_the_cell_eV": 0.28, "states": [{"charge": -1, "net_spin_μB": 1, "structure_in_HSE06": "One Ca lies on a 7-fold site of Hf, with 7 O at 2.19 to 2.40 Å. One W lies on a 7-fold site of Hf, with 7 O at 1.87 to 2.22 Å. Those two atoms are 3.28 Å apart.", "relaxation_energy_eV": {"HSE06": 0.94, "DD-r²SCAN": 0.98, "HISS": 1.02, "r²SCAN": 0.86}, "phonon_energy_meV": {"HSE06": 44, "DD-r²SCAN": 44, "HISS": 47, "r²SCAN": 42}, "Huang_Rhys_factor": {"HSE06": 18.0, "DD-r²SCAN": 19.0, "HISS": 19.0, "r²SCAN": 17.0}}, {"charge": -2, "net_spin_μB": 2, "structure_in_HSE06": "One Ca lies on a 7-fold site of Hf, with 7 O at 2.19 to 2.42 Å. One W lies on a 7-fold site of Hf, with 7 O at 1.97 to 2.21 Å. Those two atoms are 3.29 Å apart.", "relaxation_energy_eV": {"HSE06": 0.97, "DD-r²SCAN": 1.05, "HISS": 1.08, "r²SCAN": 0.86}, "phonon_energy_meV": {"HSE06": 43, "DD-r²SCAN": 43, "HISS": 46, "r²SCAN": 42}, "Huang_Rhys_factor": {"HSE06": 19.0, "DD-r²SCAN": 21.0, "HISS": 21.0, "r²SCAN": 17.0}}], "electron_capture": {"reaction": "Ca_Hf–W_Hf(-1) + e⁻ → Ca_Hf–W_Hf(-2)", "centre": "repulsive", "energy_released_eV": {"HSE06": 1.72, "DD-r²SCAN": 2.27, "HISS": 2.12, "r²SCAN": 1.29}, "barrier_on_the_curves_eV": {"r²SCAN": 0.06}, "Marcus's_barrier_eV": {"HSE06": 0.15, "DD-r²SCAN": 0.39, "HISS": 0.27, "r²SCAN": 0.05}, "emitted_light_eV": {"HSE06": 0.74, "DD-r²SCAN": 1.23, "HISS": 1.04, "r²SCAN": 0.43}, "its_width_at_0_K_eV": {"HSE06": 0.55, "DD-r²SCAN": 0.57, "HISS": 0.59}, "absorbed_light_that_frees_the_carrier_eV": {"HSE06": 2.66, "DD-r²SCAN": 3.26, "HISS": 3.15, "r²SCAN": 2.15}, "direct_multiphonon_cross_section_at_300_K_cm²": {"HSE06": 4.6e-19, "DD-r²SCAN": 5.3e-21, "HISS": 4.8e-20, "r²SCAN": 3.3e-18}, "its_range_among_the_hybrids_in_decades": 1.9, "in_HSE06": {"coupling_eV_per_u½Å": 0.012, "coupling_taken_at": "Ca_Hf–W_Hf(-2)", "Sommerfeld_factor_at_300_K": 0.009, "coefficient_at_300_K_cm³_per_s": 4.3e-12, "cross_section_cm²": {"150 K": 6.6e-20, "450 K": 1.5e-18}, "its_activation_energy_near_300_K_eV": 0.08}}, "hole_capture": {"reaction": "Ca_Hf–W_Hf(-2) + h⁺ → Ca_Hf–W_Hf(-1)", "centre": "attractive", "energy_released_eV": {"HSE06": 4.0, "DD-r²SCAN": 4.31, "HISS": 4.45, "r²SCAN": 3.3}, "barrier_rests_on_an_extended_curve_in": "HSE06, DD-r²SCAN, HISS and r²SCAN", "barrier_on_the_curves_eV": {"HSE06": "over 2.5", "DD-r²SCAN": "over 2.5", "HISS": "over 2.5"}, "Marcus's_barrier_eV": {"HSE06": 2.42, "DD-r²SCAN": "over 2.5", "HISS": "over 2.5", "r²SCAN": 1.72}, "emitted_light_eV": {"HSE06": 3.06, "DD-r²SCAN": 3.32, "HISS": 3.43, "r²SCAN": 2.43}, "its_width_at_0_K_eV": {"HSE06": 0.52, "DD-r²SCAN": 0.52, "HISS": 0.54, "r²SCAN": 0.51}, "absorbed_light_that_frees_the_carrier_eV": {"HSE06": 4.97, "DD-r²SCAN": 5.35, "HISS": 5.53, "r²SCAN": 4.16}, "doubts_on_the_cross_section": "In HSE06 the capture releases over three times its relaxation energy, where one vibration gives far too little, and other routes usually take over. An attractive centre often captures much faster through its hydrogen-like states.", "direct_multiphonon_cross_section_at_300_K_cm²": {"HSE06": "under 1e-24", "DD-r²SCAN": "under 1e-24", "HISS": "under 1e-24", "r²SCAN": "under 1e-24"}, "in_HSE06": {"coupling_eV_per_u½Å": 0.026, "coupling_taken_at": "Ca_Hf–W_Hf(-1)", "Sommerfeld_factor_at_300_K": 30.0}}, "agreement_between_methods": {"the_level_lies": {"in the gap's upper half": "HSE06, DD-r²SCAN, HISS and r²SCAN"}, "the_lower_barrier_on_the_curves_is": {"the electron's": "HSE06, DD-r²SCAN, HISS and r²SCAN"}, "the_electron's_capture_is": {"inverted": "HSE06, DD-r²SCAN, HISS and r²SCAN"}, "the_hole's_capture_is": {"inverted": "HSE06, DD-r²SCAN, HISS and r²SCAN"}, "range_of_λ_among_the_hybrids_as_percent_of_its_mean": 9}, "atoms_in_HSE06": {"orbital_that_takes_the_carrier": "By Löwdin's projections at x = 0.5 and one k-point, which can make like atoms differ, it has 67% on W1 (mostly d) and 6% on O3 (mostly p), and 1% on the half of the atoms that is furthest from the defect.", "bonds_and_near_distances_that_change_most_Å_from_-1_to_-2": ["O3–W1 1.935 → 2.067", "Hf3–O3 2.145 → 2.041", "Hf2–O1 2.094 → 1.997", "O1–W1 1.873 → 1.966", "Hf1–O3 2.164 → 2.094", "O4–W1 2.139 → 2.208"], "columns": "atom | place at x = 0, in Å from the defect's middle | move to x = 1, in Å | moments at x = 0 and 1, in μB | Bader charges likewise", "nearest_atoms": ["Ca1 | -1.21 0.21 -1.09 | 0.01 -0.01 0.02 | 0.01 0.01 | 1.59 1.59", "W1 | 1.21 -0.21 1.09 | 0.05 0.03 -0.01 | 0.76 1.50 | 2.86 2.49", "O1 | -0.27 0.94 0.99 | -0.09 -0.01 0.01 | 0.04 0.06 | -1.24 -1.29", "O2 | 0.66 -0.86 -0.64 | -0.01 -0.03 -0.01 | 0.03 0.04 | -1.27 -1.30", "O3 | 0.12 -1.63 1.80 | -0.05 -0.04 0.04 | 0.02 0.06 | -1.28 -1.32", "O4 | 2.85 -1.25 0.19 | 0.07 -0.04 -0.06 | 0.01 0.03 | -1.37 -1.38", "O5 | 1.87 1.28 2.50 | 0.03 0.03 0.04 | 0.03 0.04 | -1.37 -1.38", "O6 | 2.33 -1.17 2.69 | 0.04 0.00 0.00 | 0.01 0.03 | -1.36 -1.38", "O7 | -0.03 1.90 -1.82 | 0.01 -0.01 0.00 | 0.00 0.00 | -1.35 -1.35", "O8 | 2.30 1.34 -0.07 | 0.01 0.03 0.00 | 0.01 0.03 | -1.39 -1.39", "O9 | -1.96 -1.31 -2.59 | 0.00 0.00 0.00 | 0.00 0.00 | -1.40 -1.40", "O10 | -2.83 1.45 0.02 | -0.04 0.00 -0.01 | 0.00 0.00 | -1.41 -1.41", "O11 | -2.40 -1.38 0.17 | -0.02 -0.01 0.00 | 0.00 0.00 | -1.39 -1.40", "O12 | -2.43 1.38 -2.79 | 0.00 0.00 0.00 | 0.00 0.00 | -1.41 -1.41", "Hf1 | 0.82 -2.33 3.73 | -0.02 0.02 -0.04 | 0.01 0.02 | 2.77 2.76", "Hf2 | -1.64 2.41 1.55 | 0.02 -0.04 -0.01 | 0.01 0.02 | 2.77 2.74", "Hf3 | -1.68 -2.77 1.52 | 0.04 0.02 0.01 | 0.01 0.01 | 2.77 2.75"]}, "curves_in_HSE06": {"columns": "x | Q in u½Å | the cell's energy in eV above its own minimum, of Ca_Hf–W_Hf(-1) | of Ca_Hf–W_Hf(-2). Brackets mark a point that the curve leaves out, as one charge's electrons are changing their state there or before it, and a dash one that wasn't obtained.", "points": ["-1.82 | -3.18 | 2.616 | –", "-1.36 | -2.38 | 1.413 | (3.406)", "-0.91 | -1.59 | 0.612 | (2.476)", "-0.45 | -0.79 | 0.147 | 1.457", "0.00 | 0.00 | 0.000 | 0.690", "0.25 | 0.44 | 0.043 | 0.387", "0.50 | 0.87 | 0.169 | 0.172", "0.75 | 1.31 | 0.375 | 0.043", "1.00 | 1.75 | 0.656 | 0.000", "1.45 | 2.54 | 1.341 | 0.139", "1.94 | 3.39 | (2.339) | 0.600", "2.44 | 4.26 | – | 1.402", "2.95 | 5.16 | – | 2.605"]}, "host_crystal": {"primitive_cell_Å": ["5.1136 0.0000 -0.0068", "0.0000 5.1816 0.0000", "-0.8647 0.0000 5.2237"], "supercell_matrix": [[-1, 2, -1], [1, 2, 1], [2, -1, -1]], "nearest_image_Å": 12.4, "means_over_directions_in_r²SCAN": {"optical_permittivity": 4.55, "static_permittivity": 17.6, "mean_longitudinal_optical_phonon_meV": 83}, "masses_of_one_band_and_valley_in_HSE06": {"electron": {"density_of_states": 1.6, "harmonic_mean": 1.3}, "hole": {"density_of_states": 3.1, "harmonic_mean": 2.7}}}, "run_times": ["HSE06 relaxation and search for lower electronic states in our DFT code, 3 runs (144 atoms): 31 to 83 s each on one H100.", "HSE06 in our DFT code: both charges' relaxations, the points of both curves, and the searches for lower electronic states (144 atoms): 342 s on one H100.", "HSE06 relaxation of the perfect supercell, and band edges in the primitive cell, in our DFT code (144 atoms): 19 s on one H200.", "HSE06 electron–phonon couplings with the band edges in our DFT code (144 atoms): 222 s on one H100.", "DD-r²SCAN in our DFT code: both charges' relaxations, the points of both curves, and the searches for lower electronic states (144 atoms): 423 s on one H100.", "DD-r²SCAN relaxation of the perfect supercell, and band edges in the primitive cell, in our DFT code (144 atoms): 17 s on one H200.", "HISS in our DFT code: both charges' relaxations, the points of both curves, and the searches for lower electronic states (144 atoms): 403 s on one H100.", "HISS relaxation of the perfect supercell, and band edges in the primitive cell, in our DFT code (144 atoms): 49 s on one H200.", "r²SCAN in our DFT code: both charges' relaxations, the points of both curves, and the searches for lower electronic states (144 atoms): 1,816 s on 32 vCPUs (AMD EPYC 9755).", "r²SCAN relaxation of the perfect supercell, and band edges in the primitive cell, in our DFT code (144 atoms): 20 s on 32 vCPUs (AMD EPYC)."]}